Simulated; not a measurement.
{"formula": "Sr2NdPaS6", "space_group": "P2_1/c", "property": "band gap", "method": {"name": "HSE06, without phonons or spin–orbit coupling, but for the values that name the coupling", "program": "our DFT code", "known_error": "In our three tests on gaps that end in an empty f level, HSE06 without spin–orbit coupling lay 0 to 1.1 eV above the measured optical gap."}, "notes": ["Real 4f levels can lie within the gap, and absorb light below it.", "Coordinates of k are in the reciprocal axes of the conventional cell.", "The remaining notes are on the crystal's structure and ground state.", "Few compounds of Pa have been made, so a missing competing phase is likelier than usual.", "Nd is calculated as trivalent, with its 4f electrons held in the core, so their moment and levels are left out. Its PAW file is pslibrary's, regenerated with an added f projector that was set by agreement with VASP.", "The ground state's values with spin–orbit coupling are our DFT code's without it, plus the changes that VASP finds in r²SCAN, since our DFT code can't add it with our PAW files that hold 4f electrons in the core."], "caution": "The crystal's structure or ground state is in some doubt; see the notes after the results.", "structure": {"cell": {"a": 6.962, "b": 7.521, "c": 12.343, "beta": 124.26}, "sites": [["Sr", "4e", 0.2207, 0.0834, 0.7496], ["Nd", "2a", 0, 0, 0], ["Pa", "2d", 0.5, 0, 0.5], ["S", "4e", 0.1308, 0.184, 0.4368], ["S", "4e", 0.2568, 0.7008, 0.4324], ["S", "4e", 0.3845, 0.0449, 0.2585]], "relaxed_in": "r²SCAN+rVV10", "starting_structure": "a calculated one from the Alexandria database"}, "values": {"band_gap_eV": 3.16, "gap_type": "direct", "valence_top_at": "zone-boundary point k = (0.5, 0, 0)", "conduction_bottom_at": "zone-boundary point k = (0.5, 0, 0)", "least_direct_gap_eV": 3.16, "band_gap_with_spin_orbit_eV": 2.92, "least_direct_gap_with_spin_orbit_eV": 2.92}, "ground_state": {"method": "r²SCAN+rVV10", "program": "our DFT code", "energy_above_hull_meV_per_atom": 0, "band_gap_eV": 2.24, "band_gap_with_spin_orbit_eV": 2.0, "magnetic_order_without_4f_moments": "none"}, "notes_on_the_results": {"notes": ["The gap with spin–orbit coupling is HSE06's, less the 0.24 eV that the coupling takes from the gap in VASP's r²SCAN on this structure. That is only an estimate, and may be too wide, since VASP's band edges weren't searched for. The least direct gap with it is estimated in the same way. The coupling can't be added in our DFT code, since our PAW files with 4f electrons in the core are only scalar-relativistic.", "The remaining notes are on the crystal's structure and ground state.", "The ground state's band edges weren't searched for again with spin–orbit coupling, so its gap with that may be too wide."]}, "run_times": {"this_property": ["Our DFT code, HSE06 single point with band energies (20 atoms, 24 k-points, bands at 5 k-points): 5.4 min on 32 vCPUs (Intel Xeon)."]}}